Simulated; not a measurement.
{"formula": "As2Se3", "space_group": "C2/m", "property": "a dopant's or impurity's charge states, levels and formation energy", "of": {"defect": "interstitial Ru"}, "series": ["Guests between the atoms in As2Se3 (C2/m)", "Ru between the atoms in different crystals"], "results": {"r²SCAN+rVV10": {"method": {"name": "r²SCAN+rVV10 supercell at one k-point, searched from several starting structures in PBEsol, with more supplied afterwards, corrected for its size, and set against HSE06's band edges, with the energies of the states that are stable or nearly so from a larger supercell of 100 atoms at four k-points", "program": "VASP 6.6.1 for the supercells and the alignment of the band edges, and our DFT code for the host's permittivities, gap in HSE06 and competing phases, with our own scripts for the search, the relaxations and the size correction", "known_error": "As it's run here, against 10 measured levels of interstitials (all in Si or Ge), this method was 0.08 eV off on average, or 7% of the gap (18% at worst), where guessing mid-gap is 27% off. Any that it didn't find in the gap (2) count as at its edge. That passed our mark. As it's run here, against 33 measured levels of 4d and 5d metals on a site (21 in Si or Ge), this method was 0.18 eV off on average, or 14% of the gap (35% at worst), and mostly too high, where guessing mid-gap is 26% off. Any that it didn't find in the gap (5) count as at its edge. That passed our mark. For impurities of all sorts it missed our pass mark in Ge, since it lacked over a fifth of the levels and it often mistook the change from one guest to another: 29 levels were 24% of the gap off on average, and mostly too high. The tests of the method as it's run here weren't blind: the calculation, and our rules for which values count, were refined after results on those cases had been seen, though nothing was fitted to them. Formation energies were checked only for 8 interstitial 3d metals in Si, and were 0.43 eV (16%) from measured ones on average, and mostly too low.", "formation_energies": "They are VASP's, all lowered by 0.02 eV, which is our DFT code's difference from it on single points at a charge of 0, each with its own elements. That is because VASP's PAW files here are lighter."}, "values": {"host_band_gap_in_HSE06_eV": 1.06, "stable_charges": null, "transition_levels": [{"charges": "+4/+3", "above_valence_band_eV": 0.0, "below_conduction_band_eV": 1.06}, {"charges": "+3/+2", "above_valence_band_eV": 0.05, "below_conduction_band_eV": 1.01}, {"charges": "+2/0", "above_valence_band_eV": 0.52, "below_conduction_band_eV": 0.54}, {"charges": "0/-1", "above_valence_band_eV": 0.75, "below_conduction_band_eV": 0.31}, {"charges": "-1/-2", "above_valence_band_eV": 0.77, "below_conduction_band_eV": 0.29}, {"charges": "-2/-3", "above_valence_band_eV": null, "below_conduction_band_eV": null}, {"charges": "-3/-4", "above_valence_band_eV": null, "below_conduction_band_eV": null}], "formation_energy_with_fermi_level_at_valence_band_top_eV": {"+4": 1.07, "+3": 1.07, "+2": 1.12, "+1": 1.83, "0": 2.16, "-1": 2.91, "-2": 3.68, "-3": null, "-4": 5.47}, "formation_energy_with_fermi_level_in_mid_gap_eV": 2.16, "growth_for_these_energies": {"favours_the_defect": "most", "chemical_potentials_from_elements_at_0_K_eV": {"Ru": -1.42}, "in_equilibrium_with": ["solid RuSe₂ from the Materials Project", "solid RuAsSe from our own calculations"]}, "unpaired_electrons": {"+4": 2, "+3": 1, "+2": 0, "0": 0, "-1": 1, "-2": 0, "-3": 1, "-4": 0}}, "bader_charges": {"method": "Bader's partition of r²SCAN+rVV10's density in our DFT code, on VASP's structures and spins, in units of e. They are usually much smaller than formal charges.", "by_the_cell's_charge": {"+4": {"guest": 0.66, "nearest_neighbours": [{"element": "Se", "count": 6, "mean_charge": -0.31, "in_the_perfect_crystal": -0.4}]}, "+3": {"guest": 0.52, "nearest_neighbours": [{"element": "As", "count": 1, "mean_charge": 0.62, "in_the_perfect_crystal": 0.66}, {"element": "Se", "count": 6, "mean_charge": -0.33, "in_the_perfect_crystal": -0.4}]}, "+2": {"guest": 0.38, "nearest_neighbours": [{"element": "As", "count": 1, "mean_charge": 0.49, "in_the_perfect_crystal": 0.54}, {"element": "Se", "count": 5, "mean_charge": -0.36, "in_the_perfect_crystal": -0.4}]}, "0": {"guest": 0.23, "nearest_neighbours": [{"element": "As", "count": 3, "mean_charge": 0.41, "in_the_perfect_crystal": 0.58}, {"element": "Se", "count": 4, "mean_charge": -0.39, "in_the_perfect_crystal": -0.41}]}, "−1": {"guest": 0.43, "nearest_neighbours": [{"element": "As", "count": 1, "mean_charge": 0.17, "in_the_perfect_crystal": 0.66}, {"element": "Se", "count": 5, "mean_charge": -0.41, "in_the_perfect_crystal": -0.41}]}, "−2": {"guest": 0.32, "nearest_neighbours": [{"element": "As", "count": 1, "mean_charge": 0.14, "in_the_perfect_crystal": 0.66}, {"element": "Se", "count": 5, "mean_charge": -0.42, "in_the_perfect_crystal": -0.41}]}, "−4": {"guest": 0.3, "nearest_neighbours": [{"element": "As", "count": 1, "mean_charge": 0.12, "in_the_perfect_crystal": 0.66}, {"element": "Se", "count": 5, "mean_charge": -0.46, "in_the_perfect_crystal": -0.41}]}}}, "second_code": {"method": "Our DFT code repeated the stable states in r²SCAN+rVV10 as single points on VASP's structures and spins, with its own PAW files and its own energies of the elements. It then searched each for a lower electronic state, with the spin free and the atoms held. The structures, the band edges, any change in a larger supercell and any hydrogen-like estimate are taken from the first calculation, so those aren't checked.", "levels_above_valence_band": {"(+4/+3)": {"VASP_eV": 0.0, "dft_eV": 0.01, "difference_as_percent_of_the_gap": 0.7}, "(+3/+2)": {"VASP_eV": 0.05, "dft_eV": 0.07, "difference_as_percent_of_the_gap": 2.1}, "(+2/0)": {"VASP_eV": 0.52, "dft_eV": 0.52, "difference_as_percent_of_the_gap": -0.5}, "(0/−1)": {"VASP_eV": 0.75, "dft_eV": 0.73, "difference_as_percent_of_the_gap": -1.3}, "(−1/−2)": {"VASP_eV": 0.77, "dft_eV": 0.79, "difference_as_percent_of_the_gap": 1.1}}, "formation_energy_from_the_elements_in_mid_gap": {"VASP_eV": 0.76, "dft_eV": 0.74, "difference_as_percent": -3.0}, "search_by_charge": {"+4": "It found no state more than 0.05 eV lower.", "+3": "It found no state more than 0.05 eV lower.", "+2": "It found no state more than 0.05 eV lower.", "0": "It found no state more than 0.05 eV lower.", "−1": "It found no state more than 0.05 eV lower.", "−2": "It found no state more than 0.05 eV lower.", "−4": "It found no state more than 0.05 eV lower."}}, "g0w0": {"method": "Our DFT code ran G₀W₀ from r²SCAN, without spin–orbit coupling, on the host's own cell, with a k-mesh of 7×4×3, and on the defect's closed shells, with the supercell's 50 sites and one k-point. A closed shell's quasiparticle gives the level with the atoms held, and our own code corrects that for the cell's size, taking its charge as a point. VASP's energy of the relaxation that follows is added where an electron leaves, and subtracted where one arrives. A level that takes several electrons at once is the mean of its steps. These levels weren't converged in the cell's size or checked against measurements, and a d or f level can depend strongly on the functional from which G₀W₀ starts.", "host's_gap_eV": 1.04, "levels": {"(+2/0)": {"r²SCAN+rVV10's_level_as_percent_of_HSE06's_gap": 49, "G₀W₀'s_level_above_its_valence_band_eV": 0.52, "as_percent_of_its_gap": 50, "steps": [{"from_charge": 2, "to_charge": 1, "G₀W₀'s_level_with_the_atoms_held_eV": 1.14, "r²SCAN+rVV10's_relaxation_energy_eV": 0.31, "change_in_a_larger_supercell_eV": -0.03}, {"from_charge": 0, "to_charge": 1, "G₀W₀'s_level_with_the_atoms_held_eV": 0.12, "r²SCAN+rVV10's_relaxation_energy_eV": 0.05, "change_in_a_larger_supercell_eV": 0.08}]}, "(−1/−2)": {"r²SCAN+rVV10's_level_as_percent_of_HSE06's_gap": 73, "G₀W₀'s_level_above_its_valence_band_eV": 0.77, "as_percent_of_its_gap": 73, "steps": [{"from_charge": -2, "to_charge": -1, "G₀W₀'s_level_with_the_atoms_held_eV": 0.59, "r²SCAN+rVV10's_relaxation_energy_eV": 0.1, "change_in_a_larger_supercell_eV": 0.08}]}}}}, "HSE06": {"method": {"name": "HSE06 supercell at one k-point, with the atoms relaxed from where r²SCAN+rVV10 left them after a search in PBEsol, and corrected for its size, with r²SCAN+rVV10's changes of energy in a larger supercell of 100 atoms at four k-points", "program": "Our DFT code, after the semilocal runs in VASP 6.6.1, with our own scripts for the search, the relaxations and the size correction", "known_error": "As it's run here, against 9 measured levels of interstitials (all in Si or Ge), this method was 0.13 eV off on average, or 12% of the gap (28% at worst), where guessing mid-gap is 26% off. Any that it didn't find in the gap (2) count as at its edge. That missed our pass mark, since it lacked over a fifth of the levels. It gave no value for 1 more. As it's run here, against 33 measured levels of 4d and 5d metals on a site (21 in Si or Ge), this method was 0.12 eV off on average, or 10% of the gap (32% at worst), and mostly too high, where guessing mid-gap is 26% off. Any that it didn't find in the gap (6) count as at its edge. That passed our mark. For impurities of all sorts it missed our pass mark in Ge, since it lacked over a fifth of the levels and it often mistook the change from one guest to another: 30 levels were 24% of the gap off on average, and mostly too high. The tests of the method as it's run here weren't blind: the calculation, and our rules for which values count, were refined after results on those cases had been seen, though nothing was fitted to them."}, "values": {"stable_charges": null, "transition_levels": null}}, "DD-RSH-CAM": {"method": {"name": "DD-RSH-CAM supercell at one k-point, with the atoms relaxed from where r²SCAN+rVV10 left them after a search in PBEsol, and corrected for its size, with r²SCAN+rVV10's changes of energy in a larger supercell of 100 atoms at four k-points", "program": "Our DFT code, after the semilocal runs in VASP 6.6.1, with our own scripts for the search, the relaxations and the size correction", "known_error": "As it's run here, against 9 measured levels of interstitials (all in Si or Ge), this method was 0.23 eV off on average, or 20% of the gap (54% at worst), and mostly too high, where guessing mid-gap is 26% off. Any that it didn't find in the gap (2) count as at its edge. That missed our pass mark, since it lacked over a fifth of the levels. It gave no value for 1 more. As it's run here, against 31 measured levels of 4d and 5d metals on a site (21 in Si or Ge), this method was 0.17 eV off on average, or 13% of the gap (32% at worst), and mostly too high, where guessing mid-gap is 25% off. Any that it didn't find in the gap (6) count as at its edge. That passed our mark. It gave no value for 2 more. For impurities of all sorts it missed our pass mark in Ge, since it lacked over a fifth of the levels and it often mistook the change from one guest to another: 30 levels were 23% of the gap off on average, and mostly too high. The tests of the method as it's run here weren't blind: the calculation, and our rules for which values count, were refined after results on those cases had been seen, though nothing was fitted to them."}, "values": {"stable_charges": null, "transition_levels": null}}}, "agreement": "This defect has settled charges or levels only in r²SCAN+rVV10, so no other functional confirms them.", "formation_energy_from_the_elements_in_mid_gap": {"about": "The guest comes from its element at 0 K, and any atom that it replaces returns to its own, so no compound limits their chemical potentials. The Fermi level is in the middle of HSE06's gap, and each method has its own lowest charge there. The elements have r²SCAN's structures and magnetic orders in each method, but for weak moments and moves worth under 0.05 eV, and any change that r²SCAN found in a larger supercell is added in each, unless the notes on HSE06 say otherwise. Unless it's noted otherwise, the r²SCAN and rev-vdW-DF2 values are VASP's, shifted by our DFT code's difference from it on single points in r²SCAN. The HSE06 value comes from the same code and supercells as its levels, with no dispersion forces. The rev-vdW-DF2 value comes from single points in VASP on r²SCAN's structures and spins, at each charge within 0.5 eV of the lowest in r²SCAN. HSE06's and rev-vdW-DF2's formation energies haven't been checked against measurements. The charge in mid-gap is 0 in r²SCAN+rVV10, +2 in rev-vdW-DF2.", "r²SCAN+rVV10": {"program": "VASP, shifted towards our DFT code", "charge": 0, "energy_eV": 0.74}, "HSE06": {"no_value": "It isn't settled in this method."}, "rev-vdW-DF2": {"program": "VASP, shifted towards our DFT code", "charge": 2, "energy_eV": 0.82}, "agreement": {"on_the_sign": "they agree", "spread_eV": 0.08, "spread_as_percent_of_the_mean_size": 10}}, "explaining_quantities": {"about": "These are for the first supercell, and the charges that came out stable, except those whose energy is only an estimate. Each functional relaxes from the last one's structure, and stops once it's predicted to gain under 8 meV more (16 in r²SCAN, after its first step), so distances may be a few hundredths of an Å off its own minimum, or still the last one's. One k-point can split bonds that should be equal, by as much as 6% for a soft centre in a narrow gap, and so a splitting of that size doesn't show a real distortion. A guest's move off its site may be false too. Orbitals are Kohn–Sham ones at the supercell's one k-point, which misses the band edges, and count from that functional's own valence-band top with no correction for the cell's charge, so they aren't transition levels. The nearest atoms needn't all be bonded.", "host_band_edges_on_r²SCAN+rVV10's_structure_with_the_mean_potentials_aligned": {"r²SCAN+rVV10": {"valence_band_top_eV": 0.0, "conduction_band_bottom_eV": 0.74}, "HSE06": {"valence_band_top_eV": -0.15, "conduction_band_bottom_eV": 0.91}}, "host_static_permittivity_in_r²SCAN_principal_values": [13.2, 77.5, 100.7], "r²SCAN+rVV10": {"moments_and_shares": "within VASP's atomic spheres", "by_charge": {"+4": {"is_settled": false, "nearest_atoms_Å": {"Se": [2.49, 2.5, 2.51, 2.52, 2.53, 2.55]}, "largest_move_of_a_host_atom_Å": 3.21, "the_cell's_moment_μB": 2, "moment_on_the_guest_μB": 1.01, "highest_filled_orbital": {"eV": -0.05, "percent_on_the_guest": 24}, "lowest_empty_orbital": {"eV": 0.23, "percent_on_the_guest": 51}}, "+3": {"is_settled": false, "nearest_atoms_Å": {"Se": [2.48, 2.48, 2.55, 2.59, 2.63, 2.64], "As": [2.58]}, "largest_move_of_a_host_atom_Å": 2.49, "the_cell's_moment_μB": 1, "moment_on_the_guest_μB": 0.51, "highest_filled_orbital": {"eV": -0.04, "percent_on_the_guest": 28}, "lowest_empty_orbital": {"eV": 0.27, "percent_on_the_guest": 50}}, "+2": {"is_settled": false, "nearest_atoms_Å": {"As": [2.35], "Se": [2.48, 2.48, 2.59, 2.6, 2.6]}, "largest_move_of_a_host_atom_Å": 0.28, "the_cell's_moment_μB": 0, "highest_filled_orbital": {"eV": -0.16, "percent_on_the_guest": 22}, "lowest_empty_orbital": {"eV": 0.94, "percent_on_the_guest": 10}}, "0": {"is_settled": false, "nearest_atoms_Å": {"As": [2.4, 2.46, 2.47], "Se": [2.48, 2.51, 2.6, 2.61]}, "largest_move_of_a_host_atom_Å": 0.72, "the_cell's_moment_μB": 0, "highest_filled_orbital": {"eV": 0.12, "percent_on_the_guest": 24}, "lowest_empty_orbital": {"eV": 1.13, "percent_on_the_guest": 17}}, "-1": {"is_settled": false, "nearest_atoms_Å": {"As": [2.38], "Se": [2.45, 2.49, 2.54, 2.54, 2.61]}, "largest_move_of_a_host_atom_Å": 2.41, "the_cell's_moment_μB": 1, "moment_on_the_guest_μB": 0.6, "highest_filled_orbital": {"eV": 0.12, "percent_on_the_guest": 35}, "lowest_empty_orbital": {"eV": 0.54, "percent_on_the_guest": 56}}, "-2": {"is_settled": false, "nearest_atoms_Å": {"As": [2.36], "Se": [2.43, 2.52, 2.53, 2.55, 2.61]}, "largest_move_of_a_host_atom_Å": 2.38, "the_cell's_moment_μB": 0, "highest_filled_orbital": {"eV": 0.39, "percent_on_the_guest": 53}, "lowest_empty_orbital": {"eV": 1.27, "percent_on_the_guest": 5}}, "-4": {"is_settled": false, "nearest_atoms_Å": {"As": [2.35], "Se": [2.42, 2.52, 2.52, 2.57, 2.6]}, "largest_move_of_a_host_atom_Å": 2.32, "the_cell's_moment_μB": 0, "highest_filled_orbital": {"eV": 0.4, "percent_on_the_guest": 44}, "lowest_empty_orbital": {"eV": 1.23, "percent_on_the_guest": 4}}}}}, "structure": {"host": {"relaxed_in": "r²SCAN+rVV10", "relaxed_by": "our DFT code", "cell": {"a": 13.681, "b": 3.733, "c": 9.505, "beta": 94.74}, "sites": [["As", "4i", 0.1153, 0, 0.4327], ["As", "4i", 0.2954, 0, 0.8623], ["Se", "4i", 0.131, 0, 0.966], ["Se", "4i", 0.2728, 0, 0.3345], ["Se", "4i", 0.4666, 0, 0.7111]], "starting_structure": "a measured one from the Crystallography Open Database"}, "defect_in_r²SCAN+rVV10": {"supercell_vectors_Å": [[-0.808, 0.0, 9.471], [6.841, -9.333, 0.016], [6.841, 9.333, 0.016]], "the_16_nearest_atoms_from_the_guest_by_charge_Å": {"+4, not settled": [["Se", -2.19, 0.09, 1.18], ["Se", -0.68, -1.71, -1.69], ["Se", 0.75, -1.8, 1.58], ["Se", 2.23, -0.05, -1.16], ["Se", -0.68, 1.84, -1.6], ["Se", 0.98, 1.64, 1.69], ["As", 2.92, 0.17, 1.83], ["As", 1.61, -1.92, -2.58], ["As", -1.55, -1.86, 2.76], ["As", -1.46, 1.75, 2.93], ["As", 1.41, 1.99, -2.84], ["As", 0.1, -3.8, 0.3], ["As", 0.2, 3.81, 0.06], ["As", -1.94, -0.06, -3.76], ["Se", -2.14, 3.74, 1.19], ["Se", -2.32, -3.75, 1.25]], "+3, not settled": [["Se", 0.78, 1.76, 1.57], ["Se", 0.78, -1.76, 1.57], ["Se", 2.23, 0.0, -1.23], ["As", -2.35, -0.02, -1.07], ["Se", -2.23, -0.02, 1.31], ["Se", -0.82, 1.84, -1.69], ["Se", -0.84, -1.86, -1.68], ["As", 1.59, 1.82, -2.84], ["As", 1.6, -1.83, -2.85], ["As", -1.29, -2.15, 2.85], ["As", -1.27, 2.15, 2.87], ["As", 0.0, 3.85, -0.1], ["As", 0.01, -3.87, -0.09], ["As", 2.08, 0.0, 3.81], ["Se", 2.35, 3.72, -1.2], ["Se", 2.35, -3.72, -1.22]], "+2, not settled": [["As", -0.2, 0.01, 2.34], ["Se", -1.55, -1.94, 0.03], ["Se", -1.56, 1.93, 0.02], ["Se", -0.17, 0.01, -2.59], ["Se", 1.97, -1.65, -0.38], ["Se", 1.97, 1.66, -0.37], ["As", -2.57, 0.02, -2.01], ["As", 3.15, 0.0, 1.06], ["Se", -2.55, 0.01, 2.97], ["Se", 0.75, -1.86, 3.65], ["Se", 0.75, 1.87, 3.65], ["As", -3.73, -1.73, 1.11], ["As", -3.74, 1.74, 1.11], ["As", -0.25, -3.72, 2.29], ["As", -0.25, 3.73, 2.28], ["Se", -0.09, -3.71, -2.81]], "0, not settled": [["As", 0.39, -0.08, -2.37], ["As", -1.62, 1.74, 0.64], ["As", -0.83, -2.18, 0.82], ["Se", 1.92, 1.57, -0.06], ["Se", -2.42, -0.04, -0.67], ["Se", 1.44, -2.17, -0.01], ["Se", 0.47, -0.13, 2.57], ["As", 2.82, -0.23, 1.95], ["Se", 2.72, -0.16, -2.91], ["Se", -0.4, -1.99, -3.63], ["Se", -0.36, 1.73, -3.85], ["Se", -1.93, 3.68, -0.87], ["As", 0.63, 3.68, -2.09], ["Se", -1.86, -3.92, -0.73], ["As", 2.52, 3.21, 1.7], ["As", 0.56, -3.96, -2.01]], "-1, not settled": [["As", -2.23, 0.62, 0.56], ["Se", 0.5, -1.78, 1.61], ["Se", 0.64, 1.75, 1.66], ["Se", -0.66, 1.74, -1.72], ["Se", -0.83, -1.79, -1.61], ["Se", 2.32, -0.1, -1.19], ["As", -1.65, 2.01, 2.5], ["As", 1.43, -1.88, -2.75], ["As", 1.61, 1.76, -2.75], ["As", 0.06, 3.73, -0.21], ["As", 0.0, -3.78, -0.14], ["Se", -3.28, -1.06, 1.79], ["As", -1.59, -2.38, 2.84], ["As", 2.06, -0.09, 3.92], ["Se", 2.36, 3.67, -1.12], ["Se", 2.29, -3.77, -1.12]], "-2, not settled": [["As", -2.2, 0.63, 0.59], ["Se", 0.48, -1.77, 1.59], ["Se", 0.65, 1.76, 1.68], ["Se", -0.79, -1.77, -1.63], ["Se", -0.65, 1.74, -1.73], ["Se", 2.32, -0.09, -1.2], ["As", -1.63, 2.01, 2.54], ["As", 1.61, 1.75, -2.76], ["As", 1.45, -1.87, -2.77], ["As", 0.05, 3.71, -0.22], ["As", 0.01, -3.75, -0.15], ["Se", -3.29, -1.06, 1.78], ["As", -1.61, -2.38, 2.84], ["As", 2.02, -0.06, 3.85], ["Se", 2.36, 3.67, -1.12], ["Se", 2.3, -3.77, -1.11]], "-4, not settled": [["As", -2.19, 0.64, 0.58], ["Se", 0.51, -1.75, 1.59], ["Se", -0.86, -1.78, -1.55], ["Se", 0.66, 1.78, 1.66], ["Se", -0.73, 1.72, -1.77], ["Se", 2.29, -0.04, -1.24], ["As", 1.52, 1.74, -2.72], ["As", -1.63, 2.03, 2.54], ["As", 1.32, -1.95, -2.88], ["As", 0.0, -3.74, -0.12], ["As", 0.07, 3.79, -0.14], ["Se", -3.28, -1.08, 1.76], ["As", -1.59, -2.36, 2.85], ["As", 1.94, -0.02, 3.81], ["Se", 2.31, 3.66, -1.17], ["Se", 2.28, -3.73, -1.18]]}}}, "notes": {"on all the methods": ["Charges from +4 to −4 were calculated, in a supercell of 50 atoms whose images lie 9.5 Å apart. There, at one mean-value k-point, away from Γ, VASP relaxed 227 defect structures with PBEsol, and then, with r²SCAN+rVV10, the best at each charge that the defect held. A relaxation stops, often at its first step in the second functional, once it is predicted to gain under 4 meV more in the first or 8 meV in the second (16 after its first step), and that gain is counted. One that runs out of steps may have up to 50 meV left. The size correction (after Kumagai and Oba) uses a static permittivity of 13 to 101 by axis. Of the structures in PBEsol, 108 began from random places, at charges of +4, +3, +2, +1, 0, −1, −2, −3 and −4, and 14 of these came to no usable end. Where PBEsol left other forms near the best there, the lowest few were relaxed in r²SCAN+rVV10 too. Last, twelve in PBEsol began from the best structure of a nearby charge. That stage, with its finds carried to nearby charges, lowered the first supercell's own state by 0.24 eV at +4, 0.36 eV at +3, 0.11 eV at +1, 0.55 eV at 0, 0.58 eV at −1, 0.36 eV at −2 and 0.09 eV at −3. Since the first supercell's size can decide between close structures, eleven more of them, at charges of +4, +2, −2, −3 and −4, were relaxed in r²SCAN+rVV10 in a larger one too. So were two that came of relaxing a winner's structure at a nearby charge in the first supercell, at charges of −2 and −3. For the charge +4 such a structure lies 0.54 eV (51% of HSE06's gap) below the earlier choice there, and 0.25 eV below it in the first supercell. It takes that one's place in both cells, in another spin that lowers it further in the first. For the charge −4 such a structure lies 0.28 eV (27% of HSE06's gap) below the earlier choice there, and 0.08 eV above it in the first supercell. It takes that one's place in both cells. Unless it was supplied later, a structure that was replaced didn't go on to the hybrids, in which it could be the lower. After all that, five more structures were supplied, since other runs of ours suggested a lower state or a further stable charge. At +4, −1, −2, −3 and −4 there were five that we had reached by relaxations, at this charge or others, from a starting structure with the guest in a host atom's place and that atom beside it. Each was relaxed in r²SCAN+rVV10 in the first supercell and, if it was sound there, in the larger one, which decides. That lowered r²SCAN+rVV10's own state by 0.21 eV at +4, 0.44 eV at −1, 0.31 eV at −2, 0.34 eV at −3 and 0.38 eV at −4. Each form that we had reached so was also tried in PBEsol at any nearby charge where it seemed promising, and only the best were supplied.", "But for what was supplied, only its likeliest places and some random ones were calculated, so a lower one may have been missed.", "A guest that takes a host atom's site, and leaves that atom between the others, can count as this defect too, but the search often misses such forms. The values aren't compared with those of the two as separate defects, which may cost less.", "Every value leaves out spin–orbit coupling, which in r²SCAN+rVV10 hardly changes the host's gap.", "The host was relaxed with its symmetry kept. On a coarser k-mesh that both codes took, VASP's gap with the supercell's PAW files differs from our DFT code's in HSE06 by −0.013 eV (−1.2%), and in DD-RSH-CAM by +0.009 eV (+0.9%).", "DD-RSH-CAM's share of exact exchange comes from the electronic permittivity in r²SCAN, and wasn't made self-consistent. Fitted to the screening in the random-phase approximation on r²SCAN's bands, its inverse range is 1.22 Å⁻¹.", "The search can still miss a lower structure. In 91 settled defects of a random sample, twelve further random starting structures at each charge that they held lowered the least energy at some Fermi level by over 0.1 eV in 11, in r²SCAN's first supercell. The median of those falls was 0.4 eV (17% of the gap), and the largest 1.9 eV. Counting unstable charges too, 27 of 424 states fell by over 0.1 eV. This record's values include no such further random structures.", "At a charge of +4, +3, +1, −2 and −3, the stage with random starts replaced the search's earlier state, for a gain of under 0.5 eV. That earlier state may not have gone on to any larger supercell or hybrid, where it could be the lower. ", "To scale any error here, 0.1 eV is 9.4% of this crystal's gap in HSE06. The tests and other runs of ours that the methods' notes cite mostly used earlier builds of the programs."], "on r²SCAN+rVV10": ["Aligned by the mean electrostatic potential, HSE06's valence-band top lies 0.15 eV below r²SCAN+rVV10's, and its conduction-band bottom 0.17 eV above r²SCAN+rVV10's, whose gap is 0.74 eV with the supercell's settings. Unless it is said below, a deep level stays put while those edges move, so its depth changes by that edge's shift.", "With r²SCAN+rVV10, VASP also relaxed the states that are stable or nearly so in a larger supercell, of 100 atoms whose images lie 13.7 Å apart, and corrected them likewise. That changed their energies by +0.51 eV at +4, +0.34 eV at +3, +0.17 eV at +2, +0.14 eV at +1, +0.22 eV at 0, +0.36 eV at −1, +0.44 eV at −2, +0.52 eV at −3 and +0.46 eV at −4. In that cell they and the perfect crystal were last relaxed with four k-points in place of one, which by itself changed their energies by up to 0.09 eV, except that a state with a trapped or a widely spread carrier kept one, and takes that change from a state without it. The results include those changes, while the structures and the relaxation that follows a capture are the first cell's. Any other charge takes the change of the nearest one that was repeated, or of that one's earlier structure where the larger cell chose another. Counting from the valence-band top, and with the structures that the larger cell chose, the first cell alone gave (+4/+3) at 0.17 eV; (+3/+2) at 0.21 eV; (+2/0) at 0.50 eV; (0/−1) at 0.60 eV; (−1/−2) at 0.69 eV; (−2/−4) at 0.89 eV. Not all of that is settled. A still larger cell might move (+4/+3), (+3/+2), (0/−1) and the formation energy by up to as much again, either way.", "The level (+2/0) takes more than one electron at once (negative U), and there the charge +1 lies 0.19 eV higher.", "At a charge of +2, it has 1 As at 2.35 Å and 5 Se at 2.48 to 2.60 Å. At a charge of +3, with one unpaired electron and 60% of the atoms' spin on one Ru, it has 6 Se at 2.48 to 2.64 Å and 1 As at 2.58 Å, and one As atom has moved 2.5 Å away from it. At a charge of +4, with two unpaired electrons and 62% of the atoms' spin on one Ru, it has 6 Se at 2.49 to 2.55 Å, and one As atom has moved 3.2 Å away from it. At a charge of 0, it has 3 As at 2.40 to 2.47 Å and 4 Se at 2.48 to 2.61 Å, and one As atom has moved 0.7 Å away from it. At a charge of −1, with one unpaired electron and 67% of the atoms' spin on one Ru, it has 1 As at 2.38 Å and 5 Se at 2.45 to 2.61 Å, and one As atom has moved 2.4 Å away from it.", "From its element at 0 K, whatever else that would form, it costs 1.42 eV less.", "The following capture's numbers are only for information, and aren't settled, since the energy of one of its two charges isn't. At a charge of −4 the defect can capture a hole from the valence-band top, which frees 0.53 eV. Its luminescence isn't settled, since with the atoms held the charge of −3 came out below its relaxed state, so these numbers are only for information. The relaxation is −0.04 eV within the cell, and −0.10 eV with the correction for its size, which would put the emission's peak at 0.63 eV. This capture is at the level (−3/−4), 0.53 eV above the valence-band top and 0.53 eV below the conduction-band bottom. That isn't among the levels above, since the state at a charge of −3 misses being stable by 0.36 eV where it comes nearest. In that state, with one unpaired electron and 53% of the atoms' spin on one Se, two As and one Ru, it has 1 As at 2.42 Å and 5 Se at 2.48 to 2.60 Å, and one As atom has moved 2.7 Å away from it.", "At a charge of −4 at least one starting structure didn't settle, or moved atoms too far out for this cell, and is left out. Where Ru has a partly filled d or f shell, its levels are less sure, since r²SCAN misplaces such a shell. That near the valence-band top, and at so high a charge, (+4/+3) and (+3/+2) may not lie in the gap at all, given the error of the correction for the cell's size. That near the conduction-band bottom, and at so high a charge, (−1/−2) may not lie in the gap at all, given the error of the correction for the cell's size. The study stops at a charge of −4, though the defect may have room for more electrons. So a level may be missing, and the formation energy too high where the Fermi level is high.", "At a charge of −3 the search missed a lower structure, that of the next charge, so its energy and levels aren't settled.", "These numbers aren't settled, and are only for information. The charges that came out stable are +4, +3, +2, 0, −1, −2 and −4. With the Fermi level at the valence-band top, the formation energy came out at 4.94 eV at a charge of −3. Counted from the valence-band top, the runs put the level (−2/−4) at 0.90 eV.", "The level (+4/+3) lies inside r²SCAN's own valence band, and would leave the gap if it moved with that edge to HSE06's. The level (+3/+2) lies inside r²SCAN's own valence band, and would leave the gap if it moved with that edge to HSE06's. The charges +3 and −1 are stable by 0.02 eV at most, which is within this method's error, so they may not all be stable. Its structure at a charge of −2 and −4 isn't described here, and may differ by bonds that are broken or made.", "The chemical potentials rest on energies at 0 K in r²SCAN+rVV10, by our DFT code, of the elements, the host and any competing phases, each relaxed within its symmetry and searched for lower magnetic states in small cells. Those phases were picked from lists of known and predicted crystals by earlier calculations and learned potentials' estimates, so one may have been missed. Unmeasured cells that seem to be only the host with a little of the guest weren't counted.", "The potentials depend on a compound of which our lists have no measured structure. If it isn't really so stable, the defect would usually cost less.", "At a charge of +4, +3, −1, −2 and −4 it has in effect taken one As's site in the first supercell, so the atom without a site is the host's.", "Only the nearest neighbours are listed, so longer bonds may be left out."], "on HSE06": ["Our DFT code then relaxed the perfect cell and ten of the defect's structures in HSE06, on the same lattice but without dispersion forces. The perfect cell's atoms moved by up to 0.03 Å, which gained 0.09 eV, and the defect's structures were given the same moves beforehand. The valence-band top and the gap of 1.02 eV are HSE06's by our DFT code for the crystal's own cell, whose atoms were relaxed likewise, but on a k-mesh and with its symmetry kept. That narrowed the gap by 0.04 eV.", "At each structure's end our DFT code searched for a lower electronic state, with the net spin free. The atoms were held in that search, so it can miss a state that is lower only once they have moved. For the states that count it found none more than 0.03 eV lower.", "This hybrid was run on no supplied structure.", "With r²SCAN+rVV10, VASP also relaxed the states that are stable or nearly so in a larger supercell, of 100 atoms whose images lie 13.7 Å apart, and corrected them likewise. That changed their energies by +0.51 eV at +4, +0.34 eV at +3, +0.17 eV at +2, +0.14 eV at +1, +0.22 eV at 0, +0.36 eV at −1, +0.44 eV at −2, +0.52 eV at −3 and +0.46 eV at −4. In that cell they and the perfect crystal were last relaxed with four k-points in place of one, which by itself changed their energies by up to 0.09 eV, except that a state with a trapped or a widely spread carrier kept one, and takes that change from a state without it. HSE06 wasn't run in that cell, and its energies at those charges are given the same changes. A still larger cell might move a level by up to as much again, either way. Any other charge takes the change of the nearest one that was repeated, or of that one's earlier structure where the larger cell chose another. But the hybrid's state takes +0.43 eV at +4, +0.29 eV at −1 and +0.22 eV at −2 instead, which is r²SCAN+rVV10's change for another of its structures or spins.", "Its levels in HSE06 aren't settled, since not every run finished soundly.", "Counting from the valence-band top, the study from r²SCAN+rVV10's energies, in HSE06's gap of 1.06 eV on r²SCAN's structure, has (+4/+3) at 0.00 eV; (+3/+2) at 0.05 eV; (+2/0) at 0.52 eV; (0/−1) at 0.75 eV; (−1/−2) at 0.77 eV; (−2/−4) at 0.90 eV. Not all of that study's levels are settled.", "These further numbers aren't settled. States at a charge of −3 and −4 aren't counted, since in the hybrid even the atoms far from the defect moved a long way. If they are counted, then by HSE06's own states, at +4, +3, +2, +1, 0, −1, −2, −3 and −4, (+3/+2) lies 0.10 eV above the valence-band top, (+2/0) lies 0.41 eV below the conduction-band bottom, (0/−2) lies 0.08 eV below the conduction-band bottom, (−2/−4) lies 0.03 eV below the conduction-band bottom and the uncounted state at a charge of −3 misses being stable by 0.23 eV."], "on DD-RSH-CAM": ["Our DFT code then relaxed the perfect cell and ten of the defect's structures in DD-RSH-CAM, on the same lattice but without dispersion forces. The perfect cell's atoms moved by up to 0.02 Å, which gained 0.05 eV, and the defect's structures were given the same moves beforehand. The valence-band top and the gap of 0.94 eV are DD-RSH-CAM's by our DFT code for the crystal's own cell, whose atoms were relaxed likewise, but on a k-mesh and with its symmetry kept. That narrowed the gap by 0.02 eV. DD-RSH-CAM's share of exact exchange falls from 100% at short range to 6% at long range, which is the inverse of the crystal's electronic permittivity, and is half way between at 0.4 Å.", "At each structure's end our DFT code searched for a lower electronic state, with the net spin free. The atoms were held in that search, so it can miss a state that is lower only once they have moved. For the states that count it found none more than 0.03 eV lower.", "This hybrid was run on no supplied structure.", "With r²SCAN+rVV10, VASP also relaxed the states that are stable or nearly so in a larger supercell, of 100 atoms whose images lie 13.7 Å apart, and corrected them likewise. That changed their energies by +0.51 eV at +4, +0.34 eV at +3, +0.17 eV at +2, +0.14 eV at +1, +0.22 eV at 0, +0.36 eV at −1, +0.44 eV at −2, +0.52 eV at −3 and +0.46 eV at −4. In that cell they and the perfect crystal were last relaxed with four k-points in place of one, which by itself changed their energies by up to 0.09 eV, except that a state with a trapped or a widely spread carrier kept one, and takes that change from a state without it. DD-RSH-CAM wasn't run in that cell, and its energies at those charges are given the same changes. A still larger cell might move a level by up to as much again, either way. Any other charge takes the change of the nearest one that was repeated, or of that one's earlier structure where the larger cell chose another. But the hybrid's state takes +0.43 eV at +4, +0.29 eV at −1 and +0.22 eV at −2 instead, which is r²SCAN+rVV10's change for another of its structures or spins.", "Its levels in DD-RSH-CAM aren't settled, since not every run finished soundly.", "Counting from the valence-band top, the study from r²SCAN+rVV10's energies, in HSE06's gap of 1.1 eV, has (+4/+3) at 0.00 eV; (+3/+2) at 0.05 eV; (+2/0) at 0.52 eV; (0/−1) at 0.75 eV; (−1/−2) at 0.77 eV; (−2/−4) at 0.90 eV. That puts (+4/+3) 1.06 eV, (+3/+2) 1.02 eV, (+2/0) 0.54 eV, (0/−1) 0.31 eV, (−1/−2) 0.29 eV and (−2/−4) 0.16 eV below HSE06's conduction-band bottom. Not all of that study's levels are settled.", "These further numbers aren't settled. States at a charge of −3 and −4 aren't counted, since in the hybrid even the atoms far from the defect moved a long way. If they are counted, then by DD-RSH-CAM's own states, at +4, +3, +2, +1, 0, −1, −2, −3 and −4, (+3/+2) lies 0.03 eV above the valence-band top, (+2/0) lies 0.32 eV below the conduction-band bottom, (0/−2) lies 0.03 eV below the conduction-band bottom, the uncounted state at a charge of −3 misses being stable by 0.25 eV and the uncounted state at a charge of −4 misses being stable by 0.05 eV."]}, "run_times": ["HSE06 single point, with a search for lower states, in our DFT code (50 atoms): 225 s on 8 vCPUs (AMD EPYC).", "HSE06 relaxation, with a search for lower states, in our DFT code, 11 runs (50 to 51 atoms): 199 to 5,266 s each on 8 vCPUs (AMD EPYC, Intel Xeon).", "HSE06 band edges of the host in our DFT code, 2 runs (10 atoms): 55 to 75 s each on 16 vCPUs (Intel Xeon).", "HSE06 relaxation of the host's own cell in our DFT code (10 atoms): 69 s on 8 vCPUs (AMD EPYC).", "DD-RSH-CAM single point, with a search for lower states, in our DFT code (50 atoms): 392 s on 8 vCPUs (Intel Xeon).", "DD-RSH-CAM relaxation, with a search for lower states, in our DFT code, 11 runs (50 to 51 atoms): 238 to 4,706 s each on 8 vCPUs (AMD EPYC, Intel Xeon).", "DD-RSH-CAM band edges of the host in our DFT code, 2 runs (10 atoms): 70 to 75 s each on 16 vCPUs (AMD EPYC, Intel Xeon).", "DD-RSH-CAM relaxation of the host's own cell in our DFT code (10 atoms): 66 s on 8 vCPUs (AMD EPYC).", "r²SCAN+rVV10 single point, with a search for lower states, in our DFT code, 8 runs (50 to 51 atoms): 43 to 397 s each on 8 vCPUs (AMD EPYC, AMD EPYC 9755, Intel Xeon).", "r²SCAN+rVV10 single point of a reference in our DFT code (2 atoms): 4 s on 8 vCPUs (AMD EPYC).", "G₀W₀ of the host in our DFT code (10 atoms): 166 s on 16 vCPUs (Intel Xeon).", "G₀W₀ of a doped supercell in our DFT code, 3 runs (51 atoms): 82 to 115 s each on 16 vCPUs (AMD EPYC 9755, Intel Xeon)."]}